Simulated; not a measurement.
{"formula": "CaMgGeO4", "space_group": "Pnma", "property": "electric field gradients and quadrupole couplings", "method": {"name": "r²SCAN", "program": "dft", "known_error": "In our tests on 74 crystals, 83 quadrupole couplings of various elements lay typically 10% from the measured ones, and within 25% four times in five, though small ones can be far off."}, "notes": ["The gradients are for atoms at rest. Vzz is the tensor's principal value of largest size. A coupling is the size of eQVzz/h, for the isotope's tabulated quadrupole moment Q (Stone, IAEA, INDC(NDS)-0833, 2021). A site's number counts its element's sites in the structure's order.", "The remaining notes are on the crystal's structure and ground state.", "The gap in r²SCAN is typically 20 to 30% too narrow, by our tests."], "values": {"sites": {"Ca": {"Vzz_1e21_V_per_m2": 2.43, "asymmetry": 0.24, "isotope": "43Ca", "quadrupole_coupling_size_MHz": 2.4, "highest_NQR_line_MHz": 0.511}, "Mg": {"Vzz_1e21_V_per_m2": -0.96, "asymmetry": 0.41, "Vzz_axis": "at 31° to its shortest bond (to O)", "isotope": "25Mg", "quadrupole_coupling_size_MHz": 4.62, "highest_NQR_line_MHz": 1.34}, "Ge": {"Vzz_1e21_V_per_m2": -5.6, "asymmetry": 0.53, "isotope": "73Ge", "quadrupole_coupling_size_MHz": 26.5, "highest_NQR_line_MHz": 4.32}, "O1": {"Vzz_1e21_V_per_m2": 8.16, "asymmetry": 0.14, "isotope": "17O", "quadrupole_coupling_size_MHz": 5.05, "highest_NQR_line_MHz": 1.51}, "O2": {"Vzz_1e21_V_per_m2": 9.51, "asymmetry": 0.06, "isotope": "17O", "quadrupole_coupling_size_MHz": 5.88, "highest_NQR_line_MHz": 1.76}, "O3": {"Vzz_1e21_V_per_m2": 8.36, "asymmetry": 0.23, "isotope": "17O", "quadrupole_coupling_size_MHz": 5.18, "highest_NQR_line_MHz": 1.54}}}, "structure": {"cell": {"a": 11.241, "b": 6.379, "c": 4.993}, "sites": [["Ca", "4c", 0.2255, 0.25, 0.488], ["Mg", "4a", 0, 0, 0], ["Ge", "4c", 0.42, 0.25, 0.9214], ["O", "4c", 0.0577, 0.25, 0.7559], ["O", "4c", 0.4209, 0.25, 0.2693], ["O", "8d", 0.1474, 0.5319, 0.2645]], "relaxed_in": "r²SCAN", "starting_structure": "a calculated one from the Materials Project"}, "ground_state": {"method": "r²SCAN", "program": "dft", "energy_above_hull_meV_per_atom": 0, "magnetic_order": "none"}, "run_times": {"this_property": ["r²SCAN single point with electric field gradients (28 atoms, 120 k-points): 8 s on 16 vCPUs (AMD EPYC)."]}}